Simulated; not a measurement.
{"formula": "VCu3Au12", "space_group": "P4/mmm", "property": "Mössbauer parameters", "of": {"nucleus": "197Au"}, "method": {"name": "r²SCAN", "program": "dft", "known_error": "Those of linear gold(I) were 11 to 38% too small, and those of square-planar gold(III) up to 1.9 mm/s off, most of all where the measured one is near zero. These runs use the DFT code's usual PAW data, as the ground state did."}, "notes": ["The hyperfine field rests on the calculated magnetic order, leaves out its orbital and dipolar parts, which can be as large, and isn't given as a value. It has hardly been tested at this nucleus, and may be several times off.", "Spin–orbit coupling is left out, which can move the gradients at and beside Au. In our tests it moved some heavy elements' by next to nothing, and Bi's in Bi₂Se₃ by over half.", "The gradients are those of the magnetic state, whose order, uneven filling of the orbitals or slight distortion can give a site a gradient or an asymmetry that the structure's symmetry forbids.", "The remaining notes are on the crystal's structure and ground state.", "r²SCAN can give a metal moments that are too large, or that the real one lacks, and can choose the wrong order."], "caution": "Some of these results are doubtful; see the notes after them.", "structure": {"cell": {"a": 4.044, "c": 16.008}, "sites": [["V", "1a", 0, 0, 0], ["Cu", "1b", 0, 0, 0.5], ["Cu", "2g", 0, 0, 0.2539], ["Au", "1c", 0.5, 0.5, 0], ["Au", "1d", 0.5, 0.5, 0.5], ["Au", "2h", 0.5, 0.5, 0.2524], ["Au", "4i", 0, 0.5, 0.1278], ["Au", "4i", 0, 0.5, 0.3763]], "relaxed_in": "r²SCAN", "starting_structure": "a calculated one from the Alexandria database"}, "values": {"sites": {"Au1": {"isomer_shift_mm_per_s": null, "quadrupole_splitting_mm_per_s": -0.18, "Vzz_1e21_V_per_m2": -1.69, "asymmetry": 0, "Vzz_axis": "along c", "contact_hyperfine_field_T": null}, "Au2": {"isomer_shift_mm_per_s": null, "quadrupole_splitting_mm_per_s": -0.48, "Vzz_1e21_V_per_m2": -4.54, "asymmetry": 0, "Vzz_axis": "along c", "contact_hyperfine_field_T": null}, "Au3": {"isomer_shift_mm_per_s": null, "quadrupole_splitting_mm_per_s": -0.39, "Vzz_1e21_V_per_m2": -3.68, "asymmetry": 0, "Vzz_axis": "along c", "contact_hyperfine_field_T": null}, "Au4": {"isomer_shift_mm_per_s": null, "quadrupole_splitting_mm_per_s": -0.5, "Vzz_1e21_V_per_m2": -4.58, "asymmetry": 0.37, "Vzz_axis": "at right angles to c", "contact_hyperfine_field_T": null}, "Au5": {"isomer_shift_mm_per_s": null, "quadrupole_splitting_mm_per_s": -0.55, "Vzz_1e21_V_per_m2": -5.22, "asymmetry": 0.01, "Vzz_axis": "at right angles to c", "contact_hyperfine_field_T": null}}}, "ground_state": {"method": "r²SCAN", "program": "dft", "energy_above_hull_meV_per_atom": 42, "magnetic_order": "antiferromagnetic"}, "notes_on_the_results": {"notes": ["The parameters are for atoms at rest. Velocities are for the γ ray of 77.3 keV. The splitting has the sign of eQVzz, for the ground level's tabulated quadrupole moment Q of +547 mb (Stone, IAEA, INDC(NDS)-0833, 2021). A site's number counts its element's sites in the structure's order.", "At Au1 the isomer shift comes out as +1.29 mm/s.", "At Au1 the calculation gives a contact hyperfine field of zero.", "At Au2 the isomer shift comes out as +0.17 mm/s.", "At Au2 the calculation gives a contact hyperfine field of zero.", "At Au3 the isomer shift comes out as +0.26 mm/s.", "At Au3, a coarser mesh of k-points changes the quadrupole splitting by 0.04 mm/s.", "At Au3 the calculation gives a contact hyperfine field of zero.", "At Au4 the isomer shift comes out as +0.92 mm/s.", "At Au4 the calculation gives a contact hyperfine field of zero.", "At Au5 the isomer shift comes out as +0.13 mm/s.", "At Au5, a coarser mesh of k-points changes the quadrupole splitting by 0.03 mm/s.", "At Au5 the calculation gives a contact hyperfine field of zero.", "By Löwdin's projections in the DFT code, Au2's d orbitals hold 9.76 electrons, and dxy + dx²−y² − (dxz + dyz)/2 − dz² is +0.01, with z along the axis of Vzz; Au4's d orbitals hold 9.73 electrons, and dxy + dx²−y² − (dxz + dyz)/2 − dz² is 0.00, with z along the axis of Vzz; Au5's d orbitals hold 9.76 electrons, and dxy + dx²−y² − (dxz + dyz)/2 − dz² is +0.01, with z along the axis of Vzz. These counts move charge from anions to cations, so they compare only between sites with like neighbours, and to about 0.03 electron. A positive imbalance makes Vzz more positive, but uneven p orbitals, which aren't counted, often outweigh it.", "The isomer shift is against a source in Pt, from the density at the nucleus by a straight line that is fitted to the measured shifts of 12 sites. It misses those by nearly a fifth of their range, so the shift isn't given as a value."]}, "run_times": {"this_property": ["r²SCAN single point with electric field gradients (32 atoms, 243 k-points, spin-polarised): 79 s on 16 vCPUs (AMD EPYC).", "r²SCAN single point with electric field gradients on a coarser k-mesh as a check (32 atoms, 100 k-points, spin-polarised): 2.3 min on 16 vCPUs (Intel Xeon).", "r²SCAN single point (32 atoms, 576 k-points, spin-polarised): 8.8 min on 16 vCPUs (Intel Xeon).", "Together these used 3.3 vCPU-hours."]}}